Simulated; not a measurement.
{"formula": "MnPd4In3", "space_group": "P4/mmm", "property": "relaxed structure and formation energy", "method": {"name": "r²SCAN", "program": "dft", "known_error": "On magnetic metals in our tests, it missed measured formation enthalpies by 0.08 eV per atom and volumes by 2% on average. Its competing phases and elements may have used any of our builds. Put on one zero, their energies agreed within 0.13 meV per atom in nine of ten, but about one magnetic run in fifty ended in another state."}, "notes": ["A learned potential took the relaxation's first steps, and DFT finished it. No distortion of lower symmetry was looked for, except any that an order of spins or orbitals brings, so the crystal may be unstable against one.", "The hull is built from a list of measured and predicted phases of these elements, in the same method. Most of those were relaxed by a learned potential and then loosely by DFT, which in a few left the potential's cell as it was.", "In our tests the cohesive energies of 22 transition metals missed by 0.4 eV per atom on average, and a compound carries its elements' errors in proportion.", "The states at the Fermi level are averaged over about 0.1 eV.", "A label such as In1 counts that element's sites, in the structure's order.", "The formation energy is relative to antiferromagnetic δ-Mn (lower in r²SCAN than its usual form), fcc Pd (ferromagnetic in r²SCAN, unlike the real metal; the moments lower that metal by about 10 meV per Pd atom) and tetragonal In.", "Our list of phases has no other structure of this formula, so none was compared.", "r²SCAN can give a metal moments that are too large, or that the real one lacks, and can choose the wrong order."], "caution": "Some of these results are doubtful; see the notes after them.", "values": {"formation_energy_eV_per_atom": -0.561, "energy_above_hull_meV_per_atom": 7, "cohesive_energy_eV_per_atom": 3.91, "band_gap_eV": 0.0, "states_at_fermi_level_per_eV_per_atom": 0.38, "unenhanced_sommerfeld_coefficient_mJ_per_K2_per_mol_of_atoms": 0.88, "density_g_per_cm3": 10.17, "volume_Å3_per_atom": 16.84, "magnetic_order": "ferromagnetic", "kind_of_order_is_decided_in_this_method": false, "net_moment_μB_per_formula_unit": 4.43, "dimensions_of_bonding": 3, "is_polar": false, "nearest_neighbours_Å": {"Mn–Pd": 2.78, "Pd–In": 2.78}, "neighbours": {"Mn": "8 Pd at 2.78 Å and 6 In (4 at 3.22 and 2 at 3.25 Å)", "Pd": "2 Mn at 2.78 Å, 6 In (2 at 2.78 and 4 at 2.81 Å) and 6 Pd (1 at 3.19, 4 at 3.22 and 1 at 3.30 Å)", "In1": "8 Pd at 2.81 Å, 4 In at 3.22 Å and 2 Mn at 3.25 Å", "In2": "8 Pd at 2.78 Å, 4 Mn at 3.22 Å and 2 In at 3.25 Å", "In3": "8 Pd at 2.81 Å and 6 In (4 at 3.22 and 2 at 3.25 Å)"}, "lowest_mixture_of_other_formulas": [{"formula": "Pd2MnIn", "space_group": "Fm-3m", "share_of_atoms": 0.5, "formation_energy_eV_per_atom": -0.563, "structure_is_from": "the Materials Project"}, {"formula": "Pd13In9", "space_group": "P-3m1", "share_of_atoms": 0.262, "formation_energy_eV_per_atom": -0.588, "structure_is_by_analogy": true}, {"formula": "Pd2In3", "space_group": "P-3m1", "share_of_atoms": 0.238, "formation_energy_eV_per_atom": -0.556, "structure_is_from": "the Materials Project"}], "energy_above_that_mixture_meV_per_atom": 7}, "structure": {"cell": {"a": 4.554, "c": 6.495}, "sites": [["Mn", "1a", 0, 0, 0], ["Pd", "4i", 0, 0.5, 0.2458], ["In", "1b", 0, 0, 0.5], ["In", "1c", 0.5, 0.5, 0], ["In", "1d", 0.5, 0.5, 0.5]], "relaxed_in": "r²SCAN", "before_relaxation": {"source": "a calculated one from the Alexandria database", "space_group": "P4/mmm", "cell": {"a": 4.574, "c": 6.588}, "sites": [["Mn", "1a", 0, 0, 0], ["Pd", "4i", 0, 0.5, 0.2442], ["In", "1b", 0, 0, 0.5], ["In", "1c", 0.5, 0.5, 0], ["In", "1d", 0.5, 0.5, 0.5]]}}, "notes_on_the_results": {"notes": ["The magnetic order is undecided, since the states that were compared may fill their orbitals differently."]}, "run_times": {"relaxation_and_ground_state": ["The learned potential PET-OMat, first guess at the structure, which DFT may not use (8 atoms): 9 s on 4 vCPUs (AMD EPYC).", "r²SCAN single point, 6 runs (8 atoms, spin-polarised): from 9 s (64 k-points) to 22 s (640 k-points) on 4 vCPUs (AMD EPYC), summing to 89 s.", "r²SCAN single point, 6 runs (16 atoms, spin-polarised): from 11 s (200 k-points, light settings) to 14 s (324 k-points) on 16 vCPUs (AMD EPYC), summing to 76 s.", "r²SCAN relaxation (8 atoms, 256 k-points, spin-polarised, 7 steps): 12 s on 16 vCPUs (AMD EPYC).", "r²SCAN single point (16 atoms, 324 k-points, spin-polarised): 82 s on 16 vCPUs (AMD EPYC).", "r²SCAN single point with band energies (8 atoms, 640 k-points, bands at 157 k-points, spin-polarised): 17 s on 16 vCPUs (AMD EPYC).", "Together these used 56 vCPU-minutes."]}}